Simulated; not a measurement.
{"formula": "Hf6PtAs2", "space_group": "P-62m", "property": "orbital make-up of the electronic states", "method": {"name": "r²SCAN, with Löwdin's projections of the states", "program": "our DFT code", "known_error": "In our tests on 61 crystals, our DFT code and VASP agreed within 0.05 eV on a centre and 1 point on a share nine times in ten, but another choice of orbitals often changes a share by 10 to 60% of itself, and typically moves a centre by 0.1 eV, or by 0.3 for an early metal's d and 0.7 for a metal's p."}, "notes": ["Our DFT code projects the states on free atoms' orbitals, made orthogonal by Löwdin's method, and our own script averages over energy, so counts and shares are approximate.", "A shell's centre is the mean energy of the middle 80% of its filled states, over all its element's atoms, and its marks are the means around their 10% and 90% points. Its count includes its share of the bonds, so a formally empty shell has one too.", "Energies are from the Fermi level, and states are counted down to −12 eV, or −17 for Hf 5d, As 4s and As 4p. A shell may have gaps between its marks, so its centre is a mean and needn't be a level. Weight in a distant band can pull a mark far out, and the centre too.", "Densities of states are of both spins, and are converged to about 5%, except beside narrow peaks and in dips. Those at the Fermi level are averaged over about 0.1 eV, so beside a steep edge they take in its tail.", "The rest of the states lies in shells that aren't named, such as most elements' outer s, or in no orbital, as between the atoms. Most metals' empty p shells aren't projected on, so their neighbours' counts and shares take in part of that weight.", "These states are calculated without spin–orbit coupling, which would split Hf 5d and Pt 5d."], "structure": {"cell": {"a": 7.495, "c": 3.598}, "sites": [["Hf", "3f", 0.4101, 0, 0], ["Hf", "3g", 0.7408, 0, 0.5], ["Pt", "1a", 0, 0, 0], ["As", "2d", "1/3", "2/3", 0.5]], "relaxed_in": "r²SCAN", "starting_structure": "a calculated one from the Alexandria database"}, "values": {"filled_shells": {"Hf 5d": {"electrons_per_atom": 3.1, "centre_eV": -2.23, "lower_mark_eV": -6.0, "upper_mark_eV": -0.4}, "Pt 5d": {"electrons_per_atom": 8.7, "centre_eV": -4.81, "lower_mark_eV": -5.6, "upper_mark_eV": -3.4}, "As 4s": {"electrons_per_atom": 1.5, "centre_eV": -12.07, "lower_mark_eV": -12.7, "upper_mark_eV": -9.4}, "As 4p": {"electrons_per_atom": 3.7, "centre_eV": -4.23, "lower_mark_eV": -6.0, "upper_mark_eV": -2.0}}, "states_at_the_fermi_level_per_eV_per_atom": 0.53, "mean_states_per_eV_per_atom_in_ranges_from_the_fermi_level": {"−1.5 to 0 eV": 0.8, "−0.3 to 0 eV": 0.55, "0 to 0.3 eV": 0.5, "0 to 1.5 eV": 0.57}, "shares_at_the_fermi_level_percent": {"Hf 5d": 85, "Pt 5d": 4, "As 4p": 3, "the rest": 8}, "states_at_the_fermi_level_per_eV_per_atom_of_its_element": {"Hf 5d": 0.68, "Pt 5d": 0.18, "As 4s": 0.008, "As 4p": 0.06}}, "ground_state": {"method": "r²SCAN", "program": "our DFT code", "energy_above_hull_meV_per_atom": 40, "magnetic_order": "none"}, "notes_on_the_results": {"notes": ["Within 1.5 eV of the Fermi level the density of states, per eV and atom and averaged over about 0.1 eV, is highest (1.21) at −1.15 eV. It stays above half of that from −1.33 to −0.33 eV. Within 1.5 eV of the Fermi level it is lowest (0.39) at +0.40 eV."]}, "run_times": {"this_property": ["Our DFT code, r²SCAN single point with density of states (9 atoms, 360 k-points, 1,800-point k-mesh for the density of states): 38 s on 16 vCPUs (AMD EPYC)."]}}